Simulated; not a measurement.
{"formula": "MnCoAl5", "space_group": "P4/mmm", "property": "magnetic moments under pressure", "method": {"name": "r²SCAN, from cells of slightly less and more volume with the shape and atoms relaxed, at 0 K", "program": "dft", "known_error": "In our tests of r²SCAN on three strongly magnetic metals, the net moment's fall with pressure was within 12% of the measured one in two of them, but three times too small in YFe₂, and in 29 crystals whose d ln m/d ln V was 1 or more, another meta-GGA found no magnetic order in half, and typically differed by a factor of two in the rest."}, "notes": ["The remaining notes are on the crystal's structure and ground state.", "r²SCAN puts the magnetic metals Cr, Fe and Co too low in energy beside many of their compounds, so one that has been made can seem unstable, most of all where that element is among its competing phases.", "r²SCAN can give a metal moments that are too large, or that the real one lacks, and can choose the wrong order."], "caution": "The crystal's structure or ground state is in some doubt; see the notes after the results.", "structure": {"cell": {"a": 4.019, "c": 6.384}, "sites": [["Mn", "1a", 0, 0, 0], ["Co", "1b", 0, 0, 0.5], ["Al", "1c", 0.5, 0.5, 0], ["Al", "4i", 0, 0.5, 0.295]], "relaxed_in": "r²SCAN", "starting_structure": "a calculated one from the Alexandria database"}, "values": {"log_moment_slope_with_log_volume": 0.7, "hydrostatic_bulk_modulus_GPa": 110}, "ground_state": {"method": "r²SCAN", "program": "dft", "energy_above_hull_meV_per_atom": 47, "magnetic_order": "ferromagnetic", "kind_of_order_is_decided_in_this_method": false}, "notes_on_the_results": {"notes": ["With 2% less and more volume (steps of 0.02 in ln V), and the shape and atoms relaxed, in the same magnetic order, the pressure changes by +2.29 and −2.11 GPa, which is a bulk modulus of 110 GPa. Each 1% of volume changes a by 0.32% and c by 0.36%.", "The integral of the spin density's size, which is 0.63 μB per atom, changes by −1.42% when squeezed and by +1.39% when stretched, so d ln m/d ln V is 0.70. The net moment changes by −0.036 and +0.033 μB per formula unit.", "The remaining notes are on the crystal's structure and ground state.", "The magnetic order is undecided, since the lowest states are too close to rank with confidence."]}, "run_times": {"this_property": ["r²SCAN relaxation in a fixed cell, 5 runs (7 atoms, 810 k-points, spin-polarised): from 7 s (1 step) to 13 s (3 steps) on 16 vCPUs (AMD EPYC), summing to 50 s."]}}